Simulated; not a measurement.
{"material": "amorphous P₀.₉Pr₀.₁O₂.₄ on GaN", "family": "amorphous insulators on GaN and silicon carbide", "design": {"channel": "GaN", "host": "P", "guest": "Pr", "share": 0.1, "nitrogen": 0}, "what": "one periodic stack of amorphous P₀.₉Pr₀.₁O₂.₄ and GaN(0001), with two interfaces", "formula": "Ga120Pr3H18N120O86P29", "method": "Quenched from the melt with the learned potential PET-MAD, and partly relaxed in r²SCAN (our DFT code) with the channel's inner planes held. The barriers use this stack's line-up, HSE06 edges for the channel, and dielectric-dependent PBE0 edges for the vibrating glass. The channel is two mirrored halves, whose backs are capped with hydrogen and face each other across a gap.", "check_against_measurements": {"summary": "Barriers for holes were compared with 18 photoemission values from three groups, mostly of simple oxides on GaN. A change of insulator within one group's values was 0.63 eV off, against 1.03 eV for predicting no change, but among the metal oxides alone it was hardly better than predicting no change. Barriers for electrons failed the same check (1.6 eV off, no better than no change), and oxynitrides, the interface's own dipole and the other properties are unchecked.", "properties": {"barrier for holes": {"bar": "missed, with an error in a change of 0.63 eV, where 0.5 was allowed and predicting no change gives 1.03", "least_change_taken_as_resolved": "0.65 eV"}}, "failed": {"barrier for electrons": "an error in a change of 1.63 eV, against a bar of 0.50 and 1.60 for predicting no change"}}, "known_limit": "Against 12 measured cases on GaN and SiC, ten of this method's conduction edges were within about 0.8 eV, as often high as low. MgO's was about 3 eV too low, and that of an oxide of Al and Ti 1.5 eV too high. So a change in the barrier for electrons between insulators was no better than predicting none. Where our DFT code holds a lanthanide's 4f shell in the core, it uses pslibrary's PAW files with an added f projector. That projector was set by agreement with VASP, so a repeat in VASP isn't wholly independent.", "caveats": ["The learned potential treated Pr as La. DFT has Pr with its 4f shell in the core, so the edges leave out any 4f levels.", "By our own rule, a cell is partly crystallised if its cations' strongest Bragg peak is over half a perfect crystal's. Glassy ones have 0.15 to 0.4 of it, and some lie between.", "The hybrid's gaps of these glasses can miss those of real films by about 2 eV either way. Silica's is 9.9 eV against a measured 8.9 (Afanas'ev and Stesmans, 2000), and MgO's barriers on GaN are 2.3 eV for holes and 0.1 for electrons, against a measured 1.2 and 2.8 (Supardan and colleagues, 2019)."], "quench_ps": 14.1, "partly_crystallised": false, "strongest_bragg_peak_of_the_cations": 0.252, "barriers_ev": {"electrons": 4.633, "holes": 1.669}, "r2scan_gap_at_one_k_point_ev": 1.771, "largest_force_left_ev_angstrom": 0.159, "structure_from_learned_potential": {"lattice_angstrom": [[9.567, 5.524, 0.0], [-9.567, 5.524, 0.0], [0.0, 0.0, 48.612]], "sites_fractional": [["Ga", 0.9984, 0.5002, 0.5755], ["Ga", 0.1675, 0.8337, 0.5807], ["Ga", 0.9937, 0.0022, 0.5771], ["Ga", 0.1646, 0.3348, 0.5736], ["Ga", 0.3358, 0.6649, 0.5814], ["Ga", 0.3274, 0.1695, 0.5778], ["Ga", 0.505, 0.5026, 0.5755], ["Ga", 0.6667, 0.8304, 0.5756], ["Ga", 0.5057, 0.9995, 0.5766], ["Ga", 0.6578, 0.3283, 0.5768], ["Ga", 0.8417, 0.6702, 0.5767], ["Ga", 0.8331, 0.1711, 0.5738], ["N", 0.1653, 0.668, 0.5641], ["N", 0.3365, 0.0028, 0.5663], ["N", 0.1613, 0.1643, 0.5635], ["N", 0.3347, 0.5012, 0.5638], ["N", 0.4978, 0.829, 0.5646], ["N", 0.4943, 0.3302, 0.5635], ["N", 0.6731, 0.6672, 0.563], ["N", 0.8296, 0.002, 0.5629], ["N", 0.6642, 0.1679, 0.5627], ["N", 0.8258, 0.4951, 0.5643], ["N", 0.0054, 0.8418, 0.5645], ["N", 0.9992, 0.3357, 0.5624], ["Ga", 0.1674, 0.6679, 0.5244], ["Ga", 0.3333, 0.9999, 0.5248], ["Ga", 0.1659, 0.1655, 0.5234], ["Ga", 0.3341, 0.5018, 0.5237], ["Ga", 0.4987, 0.8317, 0.5242], ["Ga", 0.499, 0.3326, 0.5235], ["Ga", 0.6679, 0.6667, 0.5232], ["Ga", 0.8331, 0.9998, 0.5231], ["Ga", 0.6656, 0.1667, 0.523], ["Ga", 0.8319, 0.4992, 0.5238], ["Ga", 0.0017, 0.8348, 0.5242], ["Ga", 0.9999, 0.3342, 0.5226], ["N", 0.0, 0.5, 0.5106], ["N", 0.1667, 0.8333, 0.5106], ["N", 0.0, 0.0, 0.5106], ["N", 0.1667, 0.3333, 0.5106], ["N", 0.3333, 0.6667, 0.5106], ["N", 0.3333, 0.1667, 0.5106], ["N", 0.5, 0.5, 0.5106], ["N", 0.6667, 0.8333, 0.5106], ["N", 0.5, 0.0, 0.5106], ["N", 0.6667, 0.3333, 0.5106], ["N", 0.8333, 0.6667, 0.5106], ["N", 0.8333, 0.1667, 0.5106], ["Ga", 0.0, 0.5, 0.4703], ["Ga", 0.1667, 0.8333, 0.4703], ["Ga", 0.0, 0.0, 0.4703], ["Ga", 0.1667, 0.3333, 0.4703], ["Ga", 0.3333, 0.6667, 0.4703], ["Ga", 0.3333, 0.1667, 0.4703], ["Ga", 0.5, 0.5, 0.4703], ["Ga", 0.6667, 0.8333, 0.4703], ["Ga", 0.5, 0.0, 0.4703], ["Ga", 0.6667, 0.3333, 0.4703], ["Ga", 0.8333, 0.6667, 0.4703], ["Ga", 0.8333, 0.1667, 0.4703], ["N", 0.1667, 0.6667, 0.4571], ["N", 0.3333, 1.0, 0.4571], ["N", 0.1667, 0.1667, 0.4571], ["N", 0.3333, 0.5, 0.4571], ["N", 0.5, 0.8333, 0.4571], ["N", 0.5, 0.3333, 0.4571], ["N", 0.6667, 0.6667, 0.4571], ["N", 0.8333, 1.0, 0.4571], ["N", 0.6667, 0.1667, 0.4571], ["N", 0.8333, 0.5, 0.4571], ["N", 0.0, 0.8333, 0.4571], ["N", 1.0, 0.3333, 0.4571], ["Ga", 0.1667, 0.6667, 0.4169], ["Ga", 0.3333, 1.0, 0.4169], ["Ga", 0.1667, 0.1667, 0.4169], ["Ga", 0.3333, 0.5, 0.4169], ["Ga", 0.5, 0.8333, 0.4169], ["Ga", 0.5, 0.3333, 0.4169], ["Ga", 0.6667, 0.6667, 0.4169], ["Ga", 0.8333, 1.0, 0.4169], ["Ga", 0.6667, 0.1667, 0.4169], ["Ga", 0.8333, 0.5, 0.4169], ["Ga", 0.0, 0.8333, 0.4169], ["Ga", 1.0, 0.3333, 0.4169], ["N", 0.0, 0.5, 0.4037], ["N", 0.1667, 0.8333, 0.4037], ["N", 0.0, 0.0, 0.4037], ["N", 0.1667, 0.3333, 0.4037], ["N", 0.3333, 0.6667, 0.4037], ["N", 0.3333, 0.1667, 0.4037], ["N", 0.5, 0.5, 0.4037], ["N", 0.6667, 0.8333, 0.4037], ["N", 0.5, 0.0, 0.4037], ["N", 0.6667, 0.3333, 0.4037], ["N", 0.8333, 0.6667, 0.4037], ["N", 0.8333, 0.1667, 0.4037], ["Ga", 0.0, 0.5, 0.3635], ["Ga", 0.1667, 0.8333, 0.3635], ["Ga", 0.0, 0.0, 0.3635], ["Ga", 0.1667, 0.3333, 0.3635], ["Ga", 0.3333, 0.6667, 0.3635], ["Ga", 0.3333, 0.1667, 0.3635], ["Ga", 0.5, 0.5, 0.3635], ["Ga", 0.6667, 0.8333, 0.3635], ["Ga", 0.5, 0.0, 0.3635], ["Ga", 0.6667, 0.3333, 0.3635], ["Ga", 0.8333, 0.6667, 0.3635], ["Ga", 0.8333, 0.1667, 0.3635], ["N", 0.1667, 0.6667, 0.3503], ["N", 0.3333, 1.0, 0.3503], ["N", 0.1667, 0.1667, 0.3503], ["N", 0.3333, 0.5, 0.3503], ["N", 0.5, 0.8333, 0.3503], ["N", 0.5, 0.3333, 0.3503], ["N", 0.6667, 0.6667, 0.3503], ["N", 0.8333, 1.0, 0.3503], ["N", 0.6667, 0.1667, 0.3503], ["N", 0.8333, 0.5, 0.3503], ["N", 0.0, 0.8333, 0.3503], ["N", 1.0, 0.3333, 0.3503], ["H", 0.3333, 1.0, 0.3293], ["H", 0.1667, 0.1667, 0.3293], ["H", 0.3333, 0.5, 0.3293], ["H", 0.5, 0.8333, 0.3293], ["H", 0.6667, 0.6667, 0.3293], ["H", 0.6667, 0.1667, 0.3293], ["H", 0.8333, 0.5, 0.3293], ["H", 0.0, 0.8333, 0.3293], ["H", 1.0, 0.3333, 0.3293], ["Ga", 0.999, 0.5013, 0.0001], ["Ga", 0.1741, 0.8408, 0.9993], ["Ga", 0.0003, 0.9972, 0.9998], ["Ga", 0.1707, 0.3335, 0.9988], ["Ga", 0.3365, 0.6688, 0.0021], ["Ga", 0.3371, 0.1696, 0.0031], ["Ga", 0.5049, 0.5016, 0.0013], ["Ga", 0.6672, 0.8342, 1.0], ["Ga", 0.5056, 0.0019, 0.0027], ["Ga", 0.6706, 0.3353, 0.0016], ["Ga", 0.8369, 0.6633, 0.9995], ["Ga", 0.8437, 0.1709, 0.9977], ["N", 0.1681, 0.6701, 0.012], ["N", 0.3391, 0.0034, 0.0141], ["N", 0.1646, 0.1648, 0.0133], ["N", 0.3356, 0.5013, 0.0133], ["N", 0.5033, 0.8337, 0.0152], ["N", 0.5053, 0.3358, 0.0149], ["N", 0.6718, 0.6699, 0.0121], ["N", 0.8343, 0.0003, 0.0122], ["N", 0.6757, 0.1686, 0.0125], ["N", 0.8357, 0.5004, 0.0151], ["N", 0.0034, 0.8315, 0.0126], ["N", 0.0071, 0.3378, 0.0124], ["Ga", 0.1662, 0.6671, 0.053], ["Ga", 0.3336, 0.9999, 0.0541], ["Ga", 0.1655, 0.1664, 0.0534], ["Ga", 0.3332, 0.4996, 0.0535], ["Ga", 0.5008, 0.8331, 0.0544], ["Ga", 0.5014, 0.3341, 0.0543], ["Ga", 0.6678, 0.6674, 0.053], ["Ga", 0.8333, 0.0004, 0.0528], ["Ga", 0.6691, 0.1675, 0.0532], ["Ga", 0.8338, 0.5004, 0.0541], ["Ga", 0.0003, 0.8327, 0.053], ["Ga", 0.0011, 0.334, 0.0528], ["N", 0.0, 0.5, 0.0666], ["N", 0.1667, 0.8333, 0.0666], ["N", 0.0, 0.0, 0.0666], ["N", 0.1667, 0.3333, 0.0666], ["N", 0.3333, 0.6667, 0.0666], ["N", 0.3333, 0.1667, 0.0666], ["N", 0.5, 0.5, 0.0666], ["N", 0.6667, 0.8333, 0.0666], ["N", 0.5, 0.0, 0.0666], ["N", 0.6667, 0.3333, 0.0666], ["N", 0.8333, 0.6667, 0.0666], ["N", 0.8333, 0.1667, 0.0666], ["Ga", 0.0, 0.5, 0.1069], ["Ga", 0.1667, 0.8333, 0.1069], ["Ga", 0.0, 0.0, 0.1069], ["Ga", 0.1667, 0.3333, 0.1069], ["Ga", 0.3333, 0.6667, 0.1069], ["Ga", 0.3333, 0.1667, 0.1069], ["Ga", 0.5, 0.5, 0.1069], ["Ga", 0.6667, 0.8333, 0.1069], ["Ga", 0.5, 0.0, 0.1069], ["Ga", 0.6667, 0.3333, 0.1069], ["Ga", 0.8333, 0.6667, 0.1069], ["Ga", 0.8333, 0.1667, 0.1069], ["N", 0.1667, 0.6667, 0.12], ["N", 0.3333, 1.0, 0.12], ["N", 0.1667, 0.1667, 0.12], ["N", 0.3333, 0.5, 0.12], ["N", 0.5, 0.8333, 0.12], ["N", 0.5, 0.3333, 0.12], ["N", 0.6667, 0.6667, 0.12], ["N", 0.8333, 1.0, 0.12], ["N", 0.6667, 0.1667, 0.12], ["N", 0.8333, 0.5, 0.12], ["N", 0.0, 0.8333, 0.12], ["N", 1.0, 0.3333, 0.12], ["Ga", 0.1667, 0.6667, 0.1603], ["Ga", 0.3333, 1.0, 0.1603], ["Ga", 0.1667, 0.1667, 0.1603], ["Ga", 0.3333, 0.5, 0.1603], ["Ga", 0.5, 0.8333, 0.1603], ["Ga", 0.5, 0.3333, 0.1603], ["Ga", 0.6667, 0.6667, 0.1603], ["Ga", 0.8333, 1.0, 0.1603], ["Ga", 0.6667, 0.1667, 0.1603], ["Ga", 0.8333, 0.5, 0.1603], ["Ga", 0.0, 0.8333, 0.1603], ["Ga", 1.0, 0.3333, 0.1603], ["N", 0.0, 0.5, 0.1734], ["N", 0.1667, 0.8333, 0.1734], ["N", 0.0, 0.0, 0.1734], ["N", 0.1667, 0.3333, 0.1734], ["N", 0.3333, 0.6667, 0.1734], ["N", 0.3333, 0.1667, 0.1734], ["N", 0.5, 0.5, 0.1734], ["N", 0.6667, 0.8333, 0.1734], ["N", 0.5, 0.0, 0.1734], ["N", 0.6667, 0.3333, 0.1734], ["N", 0.8333, 0.6667, 0.1734], ["N", 0.8333, 0.1667, 0.1734], ["Ga", 0.0, 0.5, 0.2137], ["Ga", 0.1667, 0.8333, 0.2137], ["Ga", 0.0, 0.0, 0.2137], ["Ga", 0.1667, 0.3333, 0.2137], ["Ga", 0.3333, 0.6667, 0.2137], ["Ga", 0.3333, 0.1667, 0.2137], ["Ga", 0.5, 0.5, 0.2137], ["Ga", 0.6667, 0.8333, 0.2137], ["Ga", 0.5, 0.0, 0.2137], ["Ga", 0.6667, 0.3333, 0.2137], ["Ga", 0.8333, 0.6667, 0.2137], ["Ga", 0.8333, 0.1667, 0.2137], ["N", 0.1667, 0.6667, 0.2269], ["N", 0.3333, 1.0, 0.2269], ["N", 0.1667, 0.1667, 0.2269], ["N", 0.3333, 0.5, 0.2269], ["N", 0.5, 0.8333, 0.2269], ["N", 0.5, 0.3333, 0.2269], ["N", 0.6667, 0.6667, 0.2269], ["N", 0.8333, 1.0, 0.2269], ["N", 0.6667, 0.1667, 0.2269], ["N", 0.8333, 0.5, 0.2269], ["N", 0.0, 0.8333, 0.2269], ["N", 1.0, 0.3333, 0.2269], ["H", 0.3333, 1.0, 0.2479], ["H", 0.1667, 0.1667, 0.2479], ["H", 0.3333, 0.5, 0.2479], ["H", 0.5, 0.8333, 0.2479], ["H", 0.6667, 0.6667, 0.2479], ["H", 0.6667, 0.1667, 0.2479], ["H", 0.8333, 0.5, 0.2479], ["H", 0.0, 0.8333, 0.2479], ["H", 1.0, 0.3333, 0.2479], ["O", 0.3603, 0.6435, 0.8471], ["O", 0.3506, 0.2046, 0.9661], ["O", 0.4242, 0.383, 0.7853], ["Pr", 0.7538, 0.6292, 0.6831], ["P", 0.0328, 0.3769, 0.8134], ["P", 0.9763, 0.9427, 0.9319], ["O", 0.5545, 0.6394, 0.7692], ["O", 0.9871, 0.7917, 0.6985], ["P", 0.5691, 0.2383, 0.6443], ["O", 0.2938, 0.2172, 0.6147], ["O", 0.6045, 0.8517, 0.8645], ["O", 0.7728, 0.031, 0.8268], ["P", 0.832, 0.9162, 0.6317], ["P", 0.4493, 0.7912, 0.8538], ["O", 0.9638, 0.0718, 0.9219], ["O", 0.7354, 0.454, 0.7178], ["O", 0.6611, 0.1639, 0.6519], ["P", 0.7123, 0.6948, 0.7567], ["O", 0.9902, 0.3475, 0.7821], ["O", 0.3741, 0.8363, 0.8773], ["O", 0.8108, 0.4643, 0.9212], ["O", 0.1411, 0.9938, 0.9238], ["O", 0.9727, 0.4803, 0.6134], ["O", 0.014, 0.5902, 0.7767], ["P", 0.6609, 0.0007, 0.846], ["O", 0.9632, 0.0191, 0.6152], ["O", 0.2178, 0.9003, 0.9626], ["P", 0.4932, 0.5652, 0.6314], ["P", 0.05, 0.1226, 0.7164], ["P", 0.7004, 0.0869, 0.6292], ["O", 0.9511, 0.6943, 0.6096], ["O", 0.7234, 0.8166, 0.611], ["O", 0.2899, 0.5145, 0.7706], ["O", 0.8199, 0.6134, 0.9628], ["O", 0.1058, 0.3135, 0.8267], ["O", 0.0239, 0.3143, 0.9164], ["P", 0.9175, 0.1842, 0.931], ["P", 0.896, 0.4651, 0.8493], ["P", 0.7087, 0.4284, 0.7474], ["O", 0.2528, 0.9041, 0.7098], ["O", 0.0058, 0.3357, 0.6663], ["O", 0.9772, 0.9478, 0.9635], ["P", 0.1341, 0.9104, 0.6988], ["O", 0.4971, 0.9117, 0.832], ["P", 0.2765, 0.9677, 0.6448], ["O", 0.1348, 0.0492, 0.7096], ["O", 0.1512, 0.2821, 0.7043], ["O", 0.9256, 0.1882, 0.9632], ["O", 0.8015, 0.3769, 0.7623], ["O", 0.2976, 0.1497, 0.7559], ["O", 0.5585, 0.5014, 0.6122], ["O", 0.1688, 0.9632, 0.6653], ["O", 0.2871, 0.6182, 0.6594], ["O", 0.834, 0.5293, 0.6492], ["O", 0.8588, 0.8479, 0.655], ["O", 0.2623, 0.6155, 0.9071], ["O", 0.5676, 0.9899, 0.6133], ["P", 0.3568, 0.3358, 0.9538], ["O", 0.0258, 0.4566, 0.7339], ["O", 0.3584, 0.4274, 0.6442], ["O", 0.9646, 0.4968, 0.9628], ["O", 0.0898, 0.6709, 0.6485], ["O", 0.4131, 0.4778, 0.8836], ["O", 0.5162, 0.9785, 0.9651], ["O", 0.6604, 0.1072, 0.865], ["P", 0.3765, 0.329, 0.8893], ["O", 0.3962, 0.0638, 0.9248], ["Pr", 0.6432, 0.2398, 0.9016], ["P", 0.0694, 0.6457, 0.8073], ["O", 0.2239, 0.3394, 0.9618], ["O", 0.4865, 0.4705, 0.9636], ["O", 0.2268, 0.2329, 0.8805], ["O", 0.4715, 0.8439, 0.9225], ["O", 0.168, 0.7924, 0.8097], ["P", 0.2539, 0.9572, 0.9334], ["O", 0.2171, 0.9407, 0.6162], ["O", 0.8148, 0.811, 0.7726], ["O", 0.0214, 0.5118, 0.867], ["O", 0.4815, 0.2864, 0.8821], ["O", 0.3611, 0.7115, 0.9645], ["P", 0.3257, 0.7674, 0.9064], ["O", 0.3264, 0.8641, 0.6538], ["O", 0.7562, 0.4093, 0.8611], ["O", 0.4122, 0.1107, 0.648], ["O", 0.5598, 0.3004, 0.7546], ["O", 0.8183, 0.1924, 0.6115], ["O", 0.695, 0.6909, 0.726], ["O", 0.9324, 0.5856, 0.8259], ["O", 0.4191, 0.4161, 0.7397], ["P", 0.4119, 0.2906, 0.7585], ["O", 0.8933, 0.3464, 0.8281], ["O", 0.6252, 0.8274, 0.9614], ["O", 0.1546, 0.342, 0.6117], ["O", 0.5853, 0.3445, 0.6641], ["O", 0.1457, 0.2122, 0.6548], ["P", 0.969, 0.4466, 0.761], ["O", 0.7689, 0.135, 0.9225], ["Pr", 0.1755, 0.4179, 0.8767], ["P", 0.9539, 0.587, 0.6301], ["P", 0.2469, 0.7028, 0.6435], ["O", 0.8837, 0.8129, 0.918], ["O", 0.592, 0.2651, 0.6135], ["P", 0.4125, 0.5012, 0.7669], ["O", 0.5767, 0.6359, 0.6563], ["O", 0.1281, 0.543, 0.8144], ["O", 0.9519, 0.0965, 0.6891], ["O", 0.988, 0.107, 0.7431], ["O", 0.7243, 0.553, 0.7647], ["O", 0.7579, 0.0024, 0.6448], ["O", 0.2227, 0.815, 0.9166], ["P", 0.0586, 0.2488, 0.6769], ["P", 0.4967, 0.8395, 0.9546], ["O", 0.3708, 0.32, 0.9233], ["P", 0.826, 0.4847, 0.9516], ["P", 0.2379, 0.2986, 0.6298], ["O", 0.6989, 0.3476, 0.9642], ["O", 0.4452, 0.642, 0.6124], ["O", 0.263, 0.7199, 0.612]]}, "structure_after_r2scan": {"lattice_angstrom": [[9.567, 5.524, 0.0], [-9.567, 5.524, 0.0], [0.0, 0.0, 48.612]], "sites_fractional": [["Ga", 0.9992, 0.4996, 0.576], ["Ga", 0.1654, 0.8317, 0.5812], ["Ga", 0.9941, 0.0022, 0.5774], ["Ga", 0.1652, 0.3341, 0.5743], ["Ga", 0.3375, 0.665, 0.5812], ["Ga", 0.3282, 0.1681, 0.5779], ["Ga", 0.506, 0.5023, 0.5757], ["Ga", 0.6672, 0.8289, 0.576], ["Ga", 0.5057, 0.9983, 0.5767], ["Ga", 0.6572, 0.3269, 0.5771], ["Ga", 0.8431, 0.6705, 0.5771], ["Ga", 0.833, 0.1703, 0.574], ["N", 0.1659, 0.6675, 0.5643], ["N", 0.3362, 0.0013, 0.5663], ["N", 0.1618, 0.164, 0.5637], ["N", 0.3348, 0.5002, 0.5639], ["N", 0.4992, 0.8286, 0.5644], ["N", 0.4947, 0.3294, 0.5635], ["N", 0.6739, 0.6665, 0.563], ["N", 0.8299, 0.0016, 0.5631], ["N", 0.6645, 0.1671, 0.5628], ["N", 0.8264, 0.4946, 0.5647], ["N", 0.0053, 0.842, 0.5644], ["N", 0.9999, 0.3351, 0.5628], ["Ga", 0.1673, 0.6678, 0.5246], ["Ga", 0.3333, 0.9997, 0.5249], ["Ga", 0.1659, 0.1656, 0.5236], ["Ga", 0.334, 0.5015, 0.5239], ["Ga", 0.499, 0.8317, 0.5242], ["Ga", 0.4991, 0.3325, 0.5236], ["Ga", 0.6682, 0.6667, 0.5233], ["Ga", 0.8332, 0.9998, 0.5233], ["Ga", 0.6657, 0.1667, 0.5231], ["Ga", 0.8319, 0.4991, 0.5241], ["Ga", 0.0017, 0.835, 0.5243], ["Ga", 0.0002, 0.3342, 0.5229], ["N", 0.0, 0.5, 0.5106], ["N", 0.1667, 0.8333, 0.5106], ["N", 0.0, 0.0, 0.5106], ["N", 0.1667, 0.3333, 0.5106], ["N", 0.3333, 0.6667, 0.5106], ["N", 0.3333, 0.1667, 0.5106], ["N", 0.5, 0.5, 0.5106], ["N", 0.6667, 0.8333, 0.5106], ["N", 0.5, 0.0, 0.5106], ["N", 0.6667, 0.3333, 0.5106], ["N", 0.8333, 0.6667, 0.5106], ["N", 0.8333, 0.1667, 0.5106], ["Ga", 0.0, 0.5, 0.4703], ["Ga", 0.1667, 0.8333, 0.4703], ["Ga", 0.0, 0.0, 0.4703], ["Ga", 0.1667, 0.3333, 0.4703], ["Ga", 0.3333, 0.6667, 0.4703], ["Ga", 0.3333, 0.1667, 0.4703], ["Ga", 0.5, 0.5, 0.4703], ["Ga", 0.6667, 0.8333, 0.4703], ["Ga", 0.5, 0.0, 0.4703], ["Ga", 0.6667, 0.3333, 0.4703], ["Ga", 0.8333, 0.6667, 0.4703], ["Ga", 0.8333, 0.1667, 0.4703], ["N", 0.1667, 0.6667, 0.4571], ["N", 0.3333, 1.0, 0.4571], ["N", 0.1667, 0.1667, 0.4571], ["N", 0.3333, 0.5, 0.4571], ["N", 0.5, 0.8333, 0.4571], ["N", 0.5, 0.3333, 0.4571], ["N", 0.6667, 0.6667, 0.4571], ["N", 0.8333, 1.0, 0.4571], ["N", 0.6667, 0.1667, 0.4571], ["N", 0.8333, 0.5, 0.4571], ["N", 0.0, 0.8333, 0.4571], ["N", 1.0, 0.3333, 0.4571], ["Ga", 0.1667, 0.6667, 0.4169], ["Ga", 0.3333, 1.0, 0.4169], ["Ga", 0.1667, 0.1667, 0.4169], ["Ga", 0.3333, 0.5, 0.4169], ["Ga", 0.5, 0.8333, 0.4169], ["Ga", 0.5, 0.3333, 0.4169], ["Ga", 0.6667, 0.6667, 0.4169], ["Ga", 0.8333, 1.0, 0.4169], ["Ga", 0.6667, 0.1667, 0.4169], ["Ga", 0.8333, 0.5, 0.4169], ["Ga", 0.0, 0.8333, 0.4169], ["Ga", 1.0, 0.3333, 0.4169], ["N", 0.0, 0.5, 0.4037], ["N", 0.1667, 0.8333, 0.4037], ["N", 0.0, 0.0, 0.4037], ["N", 0.1667, 0.3333, 0.4037], ["N", 0.3333, 0.6667, 0.4037], ["N", 0.3333, 0.1667, 0.4037], ["N", 0.5, 0.5, 0.4037], ["N", 0.6667, 0.8333, 0.4037], ["N", 0.5, 0.0, 0.4037], ["N", 0.6667, 0.3333, 0.4037], ["N", 0.8333, 0.6667, 0.4037], ["N", 0.8333, 0.1667, 0.4037], ["Ga", 0.0, 0.5, 0.3635], ["Ga", 0.1667, 0.8333, 0.3635], ["Ga", 0.0, 0.0, 0.3635], ["Ga", 0.1667, 0.3333, 0.3635], ["Ga", 0.3333, 0.6667, 0.3635], ["Ga", 0.3333, 0.1667, 0.3635], ["Ga", 0.5, 0.5, 0.3635], ["Ga", 0.6667, 0.8333, 0.3635], ["Ga", 0.5, 0.0, 0.3635], ["Ga", 0.6667, 0.3333, 0.3635], ["Ga", 0.8333, 0.6667, 0.3635], ["Ga", 0.8333, 0.1667, 0.3635], ["N", 0.1667, 0.6667, 0.3503], ["N", 0.3333, 1.0, 0.3503], ["N", 0.1667, 0.1667, 0.3503], ["N", 0.3333, 0.5, 0.3503], ["N", 0.5, 0.8333, 0.3503], ["N", 0.5, 0.3333, 0.3503], ["N", 0.6667, 0.6667, 0.3503], ["N", 0.8333, 1.0, 0.3503], ["N", 0.6667, 0.1667, 0.3503], ["N", 0.8333, 0.5, 0.3503], ["N", 0.0, 0.8333, 0.3503], ["N", 1.0, 0.3333, 0.3503], ["H", 0.3333, 1.0, 0.3293], ["H", 0.1667, 0.1667, 0.3293], ["H", 0.3333, 0.5, 0.3293], ["H", 0.5, 0.8333, 0.3293], ["H", 0.6667, 0.6667, 0.3293], ["H", 0.6667, 0.1667, 0.3293], ["H", 0.8333, 0.5, 0.3293], ["H", 0.0, 0.8333, 0.3293], ["H", 1.0, 0.3333, 0.3293], ["Ga", 0.9966, 0.5005, 0.9997], ["Ga", 0.1718, 0.8406, 0.9997], ["Ga", 0.9977, 0.9961, 0.9993], ["Ga", 0.1682, 0.3334, 0.9996], ["Ga", 0.334, 0.6675, 0.0023], ["Ga", 0.3348, 0.1694, 0.002], ["Ga", 0.502, 0.5006, 0.0008], ["Ga", 0.6651, 0.8339, 0.9992], ["Ga", 0.5033, 0.0008, 0.0025], ["Ga", 0.6687, 0.3343, 0.0014], ["Ga", 0.8346, 0.6628, 0.9991], ["Ga", 0.8409, 0.1697, 0.9976], ["N", 0.1658, 0.6694, 0.0121], ["N", 0.338, 0.0043, 0.014], ["N", 0.1625, 0.1633, 0.0132], ["N", 0.3342, 0.5009, 0.0137], ["N", 0.5019, 0.8332, 0.0151], ["N", 0.5032, 0.3351, 0.0144], ["N", 0.6695, 0.6694, 0.0118], ["N", 0.8322, 0.9995, 0.0121], ["N", 0.6732, 0.1675, 0.0125], ["N", 0.8338, 0.5, 0.015], ["N", 0.001, 0.8309, 0.0126], ["N", 0.0041, 0.337, 0.0124], ["Ga", 0.1657, 0.6669, 0.053], ["Ga", 0.3338, 0.0005, 0.0539], ["Ga", 0.1652, 0.166, 0.0533], ["Ga", 0.3332, 0.4997, 0.0536], ["Ga", 0.5009, 0.8332, 0.0542], ["Ga", 0.501, 0.3339, 0.0539], ["Ga", 0.6675, 0.6674, 0.0527], ["Ga", 0.8329, 0.0001, 0.0526], ["Ga", 0.6687, 0.1673, 0.0531], ["Ga", 0.8336, 0.5004, 0.054], ["Ga", 0.9998, 0.8326, 0.0529], ["Ga", 0.0005, 0.3339, 0.0528], ["N", 0.0, 0.5, 0.0666], ["N", 0.1667, 0.8333, 0.0666], ["N", 0.0, 0.0, 0.0666], ["N", 0.1667, 0.3333, 0.0666], ["N", 0.3333, 0.6667, 0.0666], ["N", 0.3333, 0.1667, 0.0666], ["N", 0.5, 0.5, 0.0666], ["N", 0.6667, 0.8333, 0.0666], ["N", 0.5, 0.0, 0.0666], ["N", 0.6667, 0.3333, 0.0666], ["N", 0.8333, 0.6667, 0.0666], ["N", 0.8333, 0.1667, 0.0666], ["Ga", 0.0, 0.5, 0.1069], ["Ga", 0.1667, 0.8333, 0.1069], ["Ga", 0.0, 0.0, 0.1069], ["Ga", 0.1667, 0.3333, 0.1069], ["Ga", 0.3333, 0.6667, 0.1069], ["Ga", 0.3333, 0.1667, 0.1069], ["Ga", 0.5, 0.5, 0.1069], ["Ga", 0.6667, 0.8333, 0.1069], ["Ga", 0.5, 0.0, 0.1069], ["Ga", 0.6667, 0.3333, 0.1069], ["Ga", 0.8333, 0.6667, 0.1069], ["Ga", 0.8333, 0.1667, 0.1069], ["N", 0.1667, 0.6667, 0.12], ["N", 0.3333, 1.0, 0.12], ["N", 0.1667, 0.1667, 0.12], ["N", 0.3333, 0.5, 0.12], ["N", 0.5, 0.8333, 0.12], ["N", 0.5, 0.3333, 0.12], ["N", 0.6667, 0.6667, 0.12], ["N", 0.8333, 1.0, 0.12], ["N", 0.6667, 0.1667, 0.12], ["N", 0.8333, 0.5, 0.12], ["N", 0.0, 0.8333, 0.12], ["N", 1.0, 0.3333, 0.12], ["Ga", 0.1667, 0.6667, 0.1603], ["Ga", 0.3333, 1.0, 0.1603], ["Ga", 0.1667, 0.1667, 0.1603], ["Ga", 0.3333, 0.5, 0.1603], ["Ga", 0.5, 0.8333, 0.1603], ["Ga", 0.5, 0.3333, 0.1603], ["Ga", 0.6667, 0.6667, 0.1603], ["Ga", 0.8333, 1.0, 0.1603], ["Ga", 0.6667, 0.1667, 0.1603], ["Ga", 0.8333, 0.5, 0.1603], ["Ga", 0.0, 0.8333, 0.1603], ["Ga", 1.0, 0.3333, 0.1603], ["N", 0.0, 0.5, 0.1734], ["N", 0.1667, 0.8333, 0.1734], ["N", 0.0, 0.0, 0.1734], ["N", 0.1667, 0.3333, 0.1734], ["N", 0.3333, 0.6667, 0.1734], ["N", 0.3333, 0.1667, 0.1734], ["N", 0.5, 0.5, 0.1734], ["N", 0.6667, 0.8333, 0.1734], ["N", 0.5, 0.0, 0.1734], ["N", 0.6667, 0.3333, 0.1734], ["N", 0.8333, 0.6667, 0.1734], ["N", 0.8333, 0.1667, 0.1734], ["Ga", 0.0, 0.5, 0.2137], ["Ga", 0.1667, 0.8333, 0.2137], ["Ga", 0.0, 0.0, 0.2137], ["Ga", 0.1667, 0.3333, 0.2137], ["Ga", 0.3333, 0.6667, 0.2137], ["Ga", 0.3333, 0.1667, 0.2137], ["Ga", 0.5, 0.5, 0.2137], ["Ga", 0.6667, 0.8333, 0.2137], ["Ga", 0.5, 0.0, 0.2137], ["Ga", 0.6667, 0.3333, 0.2137], ["Ga", 0.8333, 0.6667, 0.2137], ["Ga", 0.8333, 0.1667, 0.2137], ["N", 0.1667, 0.6667, 0.2269], ["N", 0.3333, 1.0, 0.2269], ["N", 0.1667, 0.1667, 0.2269], ["N", 0.3333, 0.5, 0.2269], ["N", 0.5, 0.8333, 0.2269], ["N", 0.5, 0.3333, 0.2269], ["N", 0.6667, 0.6667, 0.2269], ["N", 0.8333, 1.0, 0.2269], ["N", 0.6667, 0.1667, 0.2269], ["N", 0.8333, 0.5, 0.2269], ["N", 0.0, 0.8333, 0.2269], ["N", 1.0, 0.3333, 0.2269], ["H", 0.3333, 1.0, 0.2479], ["H", 0.1667, 0.1667, 0.2479], ["H", 0.3333, 0.5, 0.2479], ["H", 0.5, 0.8333, 0.2479], ["H", 0.6667, 0.6667, 0.2479], ["H", 0.6667, 0.1667, 0.2479], ["H", 0.8333, 0.5, 0.2479], ["H", 0.0, 0.8333, 0.2479], ["H", 1.0, 0.3333, 0.2479], ["O", 0.3272, 0.6399, 0.8468], ["O", 0.3418, 0.2081, 0.9651], ["O", 0.4115, 0.4094, 0.788], ["Pr", 0.7529, 0.6248, 0.6841], ["P", 0.0125, 0.4013, 0.8121], ["P", 0.9626, 0.9372, 0.9318], ["O", 0.5485, 0.6609, 0.7675], ["O", 0.9865, 0.7769, 0.6978], ["P", 0.5716, 0.2356, 0.6445], ["O", 0.3004, 0.2189, 0.6146], ["O", 0.5765, 0.8458, 0.8624], ["O", 0.7378, 0.0344, 0.825], ["P", 0.8359, 0.9132, 0.6319], ["P", 0.4195, 0.7872, 0.8533], ["O", 0.9442, 0.0625, 0.922], ["O", 0.6864, 0.4383, 0.7181], ["O", 0.661, 0.1582, 0.6521], ["P", 0.7062, 0.7, 0.7569], ["O", 0.9752, 0.3697, 0.7805], ["O", 0.3496, 0.8308, 0.8782], ["O", 0.8042, 0.4615, 0.9209], ["O", 0.1294, 0.9934, 0.9244], ["O", 0.9778, 0.4804, 0.614], ["O", 0.953, 0.5895, 0.7791], ["P", 0.6285, 0.9979, 0.8452], ["O", 0.967, 0.0188, 0.6157], ["O", 0.2091, 0.9076, 0.9637], ["P", 0.4997, 0.5642, 0.6312], ["P", 0.0387, 0.1035, 0.7165], ["P", 0.7021, 0.0828, 0.6293], ["O", 0.9676, 0.6987, 0.6087], ["O", 0.731, 0.8139, 0.6106], ["O", 0.2868, 0.5502, 0.7736], ["O", 0.8143, 0.6103, 0.9626], ["O", 0.0871, 0.34, 0.8257], ["O", 0.0094, 0.3075, 0.9159], ["P", 0.9008, 0.1783, 0.9302], ["P", 0.8693, 0.4671, 0.8497], ["P", 0.6689, 0.4183, 0.748], ["O", 0.2513, 0.8922, 0.7102], ["O", 0.0154, 0.3311, 0.6671], ["O", 0.9579, 0.9385, 0.9635], ["P", 0.1319, 0.8972, 0.6993], ["O", 0.4619, 0.9098, 0.8323], ["P", 0.2807, 0.9678, 0.6458], ["O", 0.1254, 0.03, 0.7116], ["O", 0.1461, 0.2656, 0.706], ["O", 0.9097, 0.1839, 0.9624], ["O", 0.766, 0.3676, 0.7615], ["O", 0.258, 0.1684, 0.7614], ["O", 0.5633, 0.4986, 0.612], ["O", 0.1708, 0.9581, 0.6663], ["O", 0.2987, 0.6225, 0.6597], ["O", 0.8426, 0.5406, 0.6488], ["O", 0.8609, 0.8431, 0.6551], ["O", 0.243, 0.6084, 0.9076], ["O", 0.571, 0.9858, 0.613], ["P", 0.3451, 0.3393, 0.9533], ["O", 0.9962, 0.4926, 0.7341], ["O", 0.3644, 0.4284, 0.6443], ["O", 0.9594, 0.4946, 0.9625], ["O", 0.0991, 0.6712, 0.6489], ["O", 0.393, 0.4697, 0.8801], ["O", 0.5049, 0.973, 0.9648], ["O", 0.6307, 0.0999, 0.8657], ["P", 0.3524, 0.3222, 0.8881], ["O", 0.3845, 0.0615, 0.925], ["Pr", 0.6275, 0.2405, 0.9013], ["P", 0.0276, 0.6604, 0.8079], ["O", 0.2128, 0.3417, 0.9625], ["O", 0.4766, 0.4725, 0.9634], ["O", 0.2004, 0.2266, 0.881], ["O", 0.4572, 0.8352, 0.9223], ["O", 0.1188, 0.8091, 0.8074], ["P", 0.2424, 0.9569, 0.9339], ["O", 0.2256, 0.9443, 0.6169], ["O", 0.812, 0.8058, 0.7744], ["O", 0.9933, 0.5003, 0.867], ["O", 0.4525, 0.2716, 0.8827], ["O", 0.3545, 0.7063, 0.9648], ["P", 0.3078, 0.7606, 0.9071], ["O", 0.3347, 0.8664, 0.6541], ["O", 0.7291, 0.4055, 0.8617], ["O", 0.414, 0.1129, 0.6498], ["O", 0.5201, 0.297, 0.757], ["O", 0.8202, 0.1896, 0.6118], ["O", 0.7017, 0.7023, 0.7261], ["O", 0.9047, 0.6005, 0.8301], ["O", 0.3932, 0.4289, 0.7423], ["P", 0.3808, 0.3048, 0.7624], ["O", 0.8667, 0.3628, 0.8251], ["O", 0.6183, 0.8263, 0.9608], ["O", 0.1574, 0.3392, 0.6125], ["O", 0.5962, 0.3479, 0.6633], ["O", 0.158, 0.2111, 0.6558], ["P", 0.9345, 0.4612, 0.7611], ["O", 0.7528, 0.1308, 0.9217], ["Pr", 0.1545, 0.4143, 0.8758], ["P", 0.9637, 0.5911, 0.6303], ["P", 0.2567, 0.7054, 0.6437], ["O", 0.8747, 0.8066, 0.9177], ["O", 0.5885, 0.2554, 0.6134], ["P", 0.4024, 0.5272, 0.7685], ["O", 0.5838, 0.6358, 0.6559], ["O", 0.1, 0.5675, 0.8132], ["O", 0.9538, 0.0851, 0.6874], ["O", 0.9618, 0.083, 0.7416], ["O", 0.6935, 0.5468, 0.765], ["O", 0.7588, 0.9973, 0.6448], ["O", 0.2087, 0.8103, 0.9189], ["P", 0.0638, 0.2402, 0.6775], ["P", 0.4876, 0.835, 0.9542], ["O", 0.3514, 0.3306, 0.9226], ["P", 0.8208, 0.482, 0.9513], ["P", 0.2438, 0.2982, 0.6302], ["O", 0.6934, 0.3451, 0.9639], ["O", 0.452, 0.6401, 0.6118], ["O", 0.2711, 0.7216, 0.6123]]}, "definitions": "The barrier for holes is the channel's valence edge less the insulator's, and that for electrons is the insulator's conduction edge less the channel's. By our own rule, the glass's valence edge passes over one filled level for every 20 anions, which in oxides usually puts it 0.2 to 0.7 eV under the highest, and with nitrogen can put it further. Its conduction edge passes over up to as many empty levels that are spread over fewer than ten atoms.", "run_times": ["r²SCAN and HSE06 on the channel's crystal in our DFT code (4 atoms): 11 s on 16 vCPUs (Intel Xeon).", "melt, quench and vibrations of the glass with PET-MAD, 6 runs (109 atoms): 1,444 to 2,428 s each on 4 vCPUs (AMD EPYC, Intel Xeon).", "r²SCAN relaxation of the glass in our DFT code, 6 runs (109 atoms): 624 to 839 s each on 16 vCPUs (Intel Xeon).", "levels of the glass in our DFT code, once with HSE06 and twice with dielectric-dependent PBE0, 6 runs (109 atoms): 352 to 709 s each on 16 vCPUs (Intel Xeon).", "melt and quench of the insulator on the channel with PET-MAD, 10 runs (286 atoms): 937 to 1,211 s each on 16 vCPUs (AMD EPYC, Intel Xeon).", "r²SCAN relaxation of the stack in our DFT code, 10 runs (376 atoms): 706 to 2,270 s each on 16 vCPUs (Intel Xeon)."]}